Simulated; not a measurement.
{"material": "I4₁/amd Mo₂N(100) on P4/mmm NbIr(100)", "family": "joints between two conductors", "design": {"substrate": "NbIr", "film": "Mo2N", "fit": 1}, "method": "One abrupt interface between two stoichiometric slabs in vacuum, at 0 K, with the film strained to the substrate. Indices are on the axes of each space group's standard setting. Each crystal was relaxed beforehand in r²SCAN+rVV10 in VASP. The learned potential PET-MAD ranked its faces and endings, and with D3 chose the arrangement, and but for magnetic metals and some other magnets set the film's thinning and inner displacements and each slab's far face, which DFT holds as they are. r²SCAN+rVV10 in our DFT code (PAW, 480 eV, dipole correction) relaxed up to 6 Å on each side of the interface, and the same atoms of each slab alone, for up to three pairs of endings. The values are those of the pair with the highest work of separation less the cost of its two cuts, which is the potential's less what the bare slabs gain in DFT.", "check_against_measurements": {"summary": "The works were compared with published values for 30 pairs. The 6 pairs of solid elements, whose values rest on estimated surface energies, were 0.27 J/m² off (root mean square), but the 24 of a metal on a carbide, nitride or boride, mostly measured as liquid drops and then raised by 28% (the median by which the solid metals' calculated surface energies exceed their liquids' measured surface tensions), were 1.3 J/m² too high on average, and their differences hardly beat predicting none (1.15 against 1.26 J/m²). The work functions of 41 faces, nearly all of elements, were 0.31 eV off, and 0.11 eV too low on average. Works between other compounds, and the distance, are unchecked. About a fifth of the library was added after this comparison: most of its magnets, ordered alloys and semimetals, every crystal of over 24 atoms, and those with Pr, Nd or a noble gas.", "properties": {"work of separation": {"bar": "missed, with an error in a change of 1.18 J/m², against a bar of 0.45 and 1.44 for predicting no change", "least_change_taken_as_resolved": "1.45 J/m²"}, "contact potential": {"bar": "missed, with an error in a change of 0.41 eV, against a bar of 0.30 and 0.82 for predicting no change", "least_change_taken_as_resolved": "0.45 eV"}}}, "warnings": ["Nothing tests how far the two crystals would react in time, or whether this interface could be grown. Other faces, endings or oxygen contents can give very different values."], "substrate": {"formula": "NbIr", "space_group": "P4/mmm", "lattice_lengths_A": [2.853, 2.853, 3.857], "face": "(100)", "cells_in_the_ending": 1, "outer_planes_before_relaxing": "Ir, Nb at 1.4 Å, Ir at 2.9 Å", "on_the_relaxed_bare_face": "each element's outermost atom lies at a depth of 0.0 Å for Ir and 1.1 Å for Nb", "bare_work_function_eV": 4.55}, "film": {"formula": "Mo2N", "space_group": "I4_1/amd", "lattice_lengths_A": [4.255, 4.255, 7.913], "face": "(100)", "cells_in_the_ending": 1, "outer_planes_before_relaxing": "Mo₄N₂, Mo₄N₂ at 2.1 Å", "on_the_relaxed_bare_face": "each element's outermost atom lies at a depth of 0.0 Å for N and 0.3 Å for Mo", "note": "The lattice lengths are the unstrained crystal's, and the bare levels the strained film's.", "bare_work_function_eV": 4.08}, "fit": "2 cells of Mo₂N(100) on 6 of NbIr(100), with [001] along [001], in 66.0 Å² and 132 atoms; the film is strained by +0.6% and −2.5% in the plane and +1.0% along its normal", "values": {"work_of_separation_J_per_m2": 3.98, "shortest_distance_across_A": 2.13, "contact_potential_eV": -0.47}, "standard_errors": {}, "definitions": {"work_of_separation_J_per_m2": "The energy to part the interface into two relaxed slabs, with the film still strained.", "shortest_distance_across_A": "The shortest distance between an atom of the substrate and one of the film.", "contact_potential_eV": "The film's work function less the substrate's, on the bare faces that join."}, "search": ["the learned potential PET-MAD, with D3's dispersion, relaxed 32 placings of 2 pairs of endings, and has a work of separation of 4.14 J/m² for this one", "NbIr ends, before relaxing and in one cell of its face, in Ir, Nb at 1.4 Å, Ir at 2.9 Å", "Mo₂N ends, before relaxing and in one cell of its face, in Mo₄N₂, Mo₄N₂ at 2.1 Å", "NbIr's (100) is (110) on the fcc-like axes that are often used for it"], "other_endings": ["in the same DFT with NbIr ending in Nb, Ir at 1.4 Å, Nb at 2.9 Å, which ranks 0.40 J/m² behind: contact potential +0.29 eV and work of separation 3.58 J/m², with a bare work function of 3.79 eV for NbIr and N–Nb nearest across (its joined cell's furthest atom, of N, moved 0.59 Å)"], "bonding": "shortest distance across 2.13 Å (N–Ir, the film's atom first); contacts within 1.17 times their covalent radii and 0.7 Å of both atoms' shortest: N–Ir 3.0 per nm² at 2.13 Å, Mo–Ir 16.7 per nm² at 2.39–3.11 Å, Mo–Nb 3.0 per nm² at 3.46 Å", "structure": {"cell_A": [[0.0, 7.714, 0.0], [-8.559, 0.0, 0.0], [0.0, 0.0, 40.32]], "symbols": "Nb Ir Nb Ir Nb Ir Nb Ir Nb Ir Nb Ir Nb Ir Nb Ir Nb Ir Nb Ir Nb Ir Nb Ir Nb Ir Nb Ir Nb Ir Nb Ir Nb Ir Nb Ir Nb Ir Nb Ir Nb Ir Nb Ir Nb Ir Nb Ir Nb Ir Nb Ir Nb Ir Nb Ir Nb Ir Nb Ir Mo Mo Mo Mo N N Mo Mo Mo Mo N N Mo Mo Mo Mo N N Mo Mo Mo Mo N N Mo Mo Mo Mo N N Mo Mo Mo Mo N N Mo Mo Mo Mo N N Mo Mo Mo Mo N N Mo Mo Mo Mo N N Mo Mo Mo Mo N N Mo Mo Mo Mo N N Mo Mo Mo Mo N N", "substrate_atoms": 60, "positions_from_the_learned_potential_A": [[-5.71, 0.0, 7.32], [-4.28, 1.93, 8.52], [-5.71, 0.0, 10.04], [-4.28, 1.93, 11.45], [-5.71, 0.0, 12.87], [-4.28, 1.93, 14.3], [-5.71, 0.01, 15.75], [-4.28, 1.9, 17.17], [-5.7, 0.13, 18.75], [-4.19, 2.07, 19.89], [-5.71, 3.86, 7.32], [-4.28, 5.79, 8.52], [-5.71, 3.86, 10.04], [-4.28, 5.79, 11.45], [-5.71, 3.86, 12.87], [-4.28, 5.79, 14.3], [-5.71, 3.84, 15.75], [-4.28, 5.82, 17.17], [-5.7, 3.96, 18.67], [-4.31, 5.83, 20.0], [-2.85, 0.0, 7.32], [-1.43, 1.93, 8.52], [-2.85, 0.0, 10.04], [-1.43, 1.93, 11.45], [-2.85, 0.0, 12.87], [-1.43, 1.93, 14.3], [-2.85, 0.01, 15.76], [-1.42, 1.9, 17.14], [-2.86, 7.59, 18.77], [-1.42, 1.81, 19.8], [-2.85, 3.86, 7.32], [-1.43, 5.79, 8.52], [-2.85, 3.86, 10.04], [-1.43, 5.79, 11.45], [-2.85, 3.86, 12.87], [-1.43, 5.79, 14.3], [-2.85, 3.85, 15.72], [-1.42, 5.79, 17.2], [-2.86, 3.85, 18.6], [-1.43, 5.43, 20.13], [-0.0, 0.0, 7.32], [-7.13, 1.93, 8.52], [-8.56, 0.0, 10.04], [-7.13, 1.93, 11.45], [0.0, 0.0, 12.87], [-7.13, 1.93, 14.3], [-8.56, 0.01, 15.76], [-7.13, 1.91, 17.17], [-8.54, 7.59, 18.77], [-7.2, 2.07, 19.89], [-0.0, 3.86, 7.32], [-7.13, 5.79, 8.52], [-8.56, 3.86, 10.04], [-7.13, 5.79, 11.45], [0.0, 3.86, 12.87], [-7.13, 5.79, 14.3], [-0.0, 3.85, 15.73], [-7.12, 5.82, 17.17], [-8.54, 3.85, 18.61], [-7.09, 5.84, 20.0], [-5.7, 4.78, 32.71], [-3.56, 6.71, 32.7], [-7.84, 2.67, 32.58], [-5.7, 1.1, 32.58], [-3.56, 4.63, 33.0], [-5.7, 6.86, 33.0], [-7.84, 0.69, 30.58], [-5.7, 3.09, 30.58], [-5.7, 6.61, 30.73], [-3.57, 4.88, 30.73], [-5.7, 0.98, 30.58], [-3.56, 2.8, 30.58], [-5.7, 4.65, 28.46], [-3.56, 6.85, 28.46], [-7.84, 2.73, 28.46], [-5.7, 1.05, 28.46], [-3.57, 4.8, 28.56], [-5.7, 6.7, 28.56], [-7.84, 0.77, 26.39], [-5.7, 2.99, 26.37], [-5.7, 6.58, 26.39], [-3.56, 4.88, 26.4], [-5.71, 0.93, 26.35], [-3.56, 2.83, 26.27], [-5.7, 4.59, 24.19], [-3.56, 6.88, 24.28], [-7.83, 2.74, 24.11], [-5.7, 1.04, 24.15], [-3.56, 4.81, 24.27], [-5.7, 6.67, 24.27], [-7.85, 0.66, 22.13], [-5.7, 2.94, 22.1], [-5.7, 6.5, 22.13], [-3.49, 4.79, 22.19], [-5.7, 0.8, 22.11], [-3.58, 2.77, 21.89], [-1.42, 4.78, 32.71], [-7.84, 6.71, 32.7], [-3.56, 2.67, 32.58], [-1.42, 1.1, 32.58], [-7.84, 4.63, 33.0], [-1.42, 6.86, 33.0], [-3.56, 0.69, 30.58], [-1.42, 3.09, 30.58], [-1.42, 6.61, 30.73], [-7.84, 4.88, 30.73], [-1.42, 0.98, 30.58], [-7.84, 2.8, 30.58], [-1.42, 4.65, 28.46], [-7.84, 6.85, 28.46], [-3.56, 2.73, 28.46], [-1.42, 1.05, 28.46], [-7.85, 4.8, 28.56], [-1.42, 6.7, 28.56], [-3.57, 0.77, 26.38], [-1.42, 3.01, 26.4], [-1.42, 6.59, 26.41], [-7.83, 4.88, 26.4], [-1.43, 0.94, 26.27], [-7.84, 2.83, 26.27], [-1.42, 4.59, 24.28], [-7.84, 6.88, 24.27], [-3.57, 2.74, 24.11], [-1.42, 1.04, 24.13], [-7.84, 4.81, 24.27], [-1.42, 6.67, 24.31], [-3.55, 0.66, 22.14], [-1.42, 3.08, 22.11], [-1.42, 6.73, 22.26], [-7.91, 4.79, 22.19], [-1.42, 1.0, 21.87], [-7.82, 2.77, 21.89]], "relaxed_positions_A": [[-5.71, 0.0, 7.32], [-4.28, 1.93, 8.52], [-5.71, 0.0, 10.04], [-4.28, 1.93, 11.45], [-5.71, 0.0, 12.87], [-4.28, 1.93, 14.3], [-5.71, 0.01, 15.75], [-4.28, 1.88, 17.2], [-5.7, 0.13, 18.84], [-4.14, 2.03, 19.97], [-5.71, 3.86, 7.32], [-4.28, 5.79, 8.52], [-5.71, 3.86, 10.04], [-4.28, 5.79, 11.45], [-5.71, 3.86, 12.87], [-4.28, 5.79, 14.3], [-5.71, 3.85, 15.8], [-4.3, 5.86, 17.2], [-5.71, 3.89, 18.77], [-4.26, 5.84, 20.01], [-2.85, 0.0, 7.32], [-1.43, 1.93, 8.52], [-2.85, 0.0, 10.04], [-1.43, 1.93, 11.45], [-2.85, 0.0, 12.87], [-1.43, 1.93, 14.3], [-2.85, -0.0, 15.75], [-1.43, 1.9, 17.06], [-2.8, 7.64, 18.8], [-1.43, 2.03, 19.72], [-2.85, 3.86, 7.32], [-1.43, 5.79, 8.52], [-2.85, 3.86, 10.04], [-1.43, 5.79, 11.45], [-2.85, 3.86, 12.87], [-1.43, 5.79, 14.3], [-2.86, 3.86, 15.69], [-1.43, 5.8, 17.16], [-2.95, 3.87, 18.53], [-1.43, 5.35, 20.03], [-0.0, 0.0, 7.32], [-7.13, 1.93, 8.52], [-8.56, 0.0, 10.04], [-7.13, 1.93, 11.45], [0.0, 0.0, 12.87], [-7.13, 1.93, 14.3], [-8.56, -0.0, 15.75], [-7.13, 1.88, 17.2], [-8.61, 7.64, 18.8], [-7.26, 2.03, 19.97], [-0.0, 3.86, 7.32], [-7.13, 5.79, 8.52], [-8.56, 3.86, 10.04], [-7.13, 5.79, 11.45], [0.0, 3.86, 12.87], [-7.13, 5.79, 14.3], [0.01, 3.86, 15.69], [-7.11, 5.86, 17.2], [-8.46, 3.88, 18.54], [-7.15, 5.85, 20.01], [-5.7, 4.31, 32.75], [-3.56, 6.25, 32.75], [-7.83, 2.21, 32.62], [-5.7, 0.64, 32.62], [-3.56, 4.16, 33.05], [-5.7, 6.39, 33.05], [-7.84, 0.22, 30.62], [-5.69, 2.62, 30.63], [-5.69, 6.14, 30.78], [-3.56, 4.42, 30.78], [-5.7, 0.52, 30.62], [-3.56, 2.33, 30.62], [-5.7, 4.18, 28.51], [-3.56, 6.39, 28.5], [-7.84, 2.26, 28.51], [-5.7, 0.59, 28.51], [-3.56, 4.33, 28.61], [-5.7, 6.23, 28.61], [-7.83, 0.32, 26.42], [-5.7, 2.51, 26.4], [-5.7, 6.12, 26.42], [-3.55, 4.41, 26.44], [-5.7, 0.45, 26.41], [-3.56, 2.37, 26.35], [-5.7, 4.17, 24.21], [-3.56, 6.38, 24.29], [-7.84, 2.27, 24.23], [-5.7, 0.59, 24.21], [-3.55, 4.32, 24.2], [-5.7, 6.23, 24.27], [-7.83, 0.26, 22.16], [-5.7, 2.5, 22.13], [-5.7, 6.08, 22.13], [-3.53, 4.43, 22.08], [-5.7, 0.39, 22.19], [-3.57, 2.36, 22.0], [-1.42, 4.31, 32.75], [-7.84, 6.25, 32.75], [-3.56, 2.21, 32.62], [-1.42, 0.64, 32.62], [-7.84, 4.16, 33.05], [-1.42, 6.39, 33.05], [-3.56, 0.22, 30.62], [-1.42, 2.62, 30.63], [-1.42, 6.14, 30.78], [-7.84, 4.42, 30.78], [-1.42, 0.52, 30.62], [-7.84, 2.33, 30.62], [-1.42, 4.18, 28.51], [-7.83, 6.39, 28.5], [-3.56, 2.26, 28.51], [-1.42, 0.59, 28.51], [-7.84, 4.33, 28.61], [-1.42, 6.23, 28.61], [-3.56, 0.32, 26.42], [-1.42, 2.52, 26.39], [-1.42, 6.12, 26.44], [-7.84, 4.41, 26.44], [-1.42, 0.46, 26.38], [-7.84, 2.37, 26.35], [-1.42, 4.17, 24.31], [-7.83, 6.38, 24.29], [-3.55, 2.27, 24.22], [-1.42, 0.6, 24.24], [-7.84, 4.32, 24.2], [-1.42, 6.24, 24.33], [-3.56, 0.26, 22.16], [-1.42, 2.53, 22.2], [-1.41, 6.23, 22.25], [-7.86, 4.42, 22.08], [-1.42, 0.49, 22.08], [-7.83, 2.36, 22.0]], "largest_force_eV_per_A": 0.047}, "run_times": ["structure search with the learned potential PET-MAD and D3 (132 atoms): 170 s on 16 vCPUs (AMD EPYC).", "r²SCAN+rVV10 relaxation of a slab in our DFT code, 5 runs (60 to 132 atoms): 33 to 1,269 s each on 16 vCPUs (AMD EPYC, Intel Xeon).", "r²SCAN+rVV10 single point of a slab in our DFT code, 5 runs (60 to 132 atoms): 20 to 442 s each on 16 vCPUs (AMD EPYC, Intel Xeon)."]}